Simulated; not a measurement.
{"formula": "KLiSb2Cl8", "space_group": "P-1", "property": "orbital make-up of the electronic states", "method": {"name": "r²SCAN+rVV10, with Löwdin's projections of the states", "program": "our DFT code", "known_error": "In our tests on 61 crystals, our DFT code and VASP agreed within 0.05 eV on a centre and 1 point on a share nine times in ten, but another choice of orbitals often changes a share by 10 to 60% of itself, and typically moves a centre by 0.1 eV, or by 0.3 for an early metal's d and 0.7 for a metal's p."}, "notes": ["Our DFT code projects the states on free atoms' orbitals, made orthogonal by Löwdin's method, and our own script averages over energy, so counts and shares are approximate.", "A shell's centre is the mean energy of the middle 80% of its filled states, over all its element's atoms, and its marks are the means around their 10% and 90% points. Its count includes its share of the bonds, so a formally empty shell has one too.", "Energies are from the valence-band top, and states are counted down to −17 eV. A shell may have gaps between its marks, so its centre is a mean and needn't be a level. Weight in a distant band can pull a mark far out, and the centre too.", "The shares of the highest filled and the lowest empty state are means over any states that are degenerate with them. Those within 0.3 eV can differ, since a flatter band nearby can outweigh that state.", "The rest of the states lies in shells that aren't named, such as most elements' outer s, or in no orbital, as between the atoms. Most metals' empty p shells aren't projected on, so their neighbours' counts and shares take in part of that weight.", "These states are calculated without spin–orbit coupling, which would split Sb 5p.", "The remaining notes are on the crystal's structure and ground state.", "The gap of a halide in r²SCAN+rVV10 is typically 25 to 35% too narrow, by our tests."], "structure": {"cell": {"a": 5.96, "b": 6.43, "c": 8.876, "alpha": 92.75, "beta": 91.57, "gamma": 85.57}, "sites": [["K", "1a", 0, 0, 0], ["Li", "1b", 0, 0, 0.5], ["Sb", "2i", 0.496, 0.4943, 0.7346], ["Cl", "2i", 0.2078, 0.8226, 0.7083], ["Cl", "2i", 0.2708, 0.8594, 0.281], ["Cl", "2i", 0.2647, 0.3447, 0.535], ["Cl", "2i", 0.2605, 0.3814, 0.9312]], "relaxed_in": "r²SCAN+rVV10", "starting_structure": "a calculated one from the Alexandria database"}, "values": {"filled_shells": {"K 3p": {"electrons_per_atom": 6.0, "centre_eV": -11.73, "lower_mark_eV": -11.8, "upper_mark_eV": -11.7}, "Sb 5s": {"electrons_per_atom": 1.9, "centre_eV": -7.11, "lower_mark_eV": -12.7, "upper_mark_eV": -0.4}, "Sb 5p": {"electrons_per_atom": 2.0, "centre_eV": null, "lower_mark_eV": null, "upper_mark_eV": -1.6}, "Cl 3p": {"electrons_per_atom": 5.5, "centre_eV": -1.97, "lower_mark_eV": -4.0, "upper_mark_eV": -0.7}}, "shares_within_0.3_eV_of_the_valence_band_top_percent": {"Cl 3p": 75, "Sb 5s": 16, "Sb 5p": 8, "the rest": 2}, "shares_within_0.3_eV_of_the_conduction_band_bottom_percent": {"Sb 5p": 57, "Cl 3p": 25, "Sb 5s": 5, "the rest": 14}, "shares_of_the_highest_filled_state_percent": {"Cl 3p": 75, "Sb 5s": 17, "Sb 5p": 7, "the rest": 1}, "shares_of_the_lowest_empty_state_percent": {"Sb 5p": 57, "Cl 3p": 25, "Sb 5s": 6, "the rest": 12}}, "ground_state": {"method": "r²SCAN+rVV10", "program": "our DFT code", "energy_above_hull_meV_per_atom": 58, "magnetic_order": "none"}, "notes_on_the_results": {"notes": ["Part of Sb 5p lies far down, among the s bands, which pull its lower mark down to −14.5 eV, and can pull its centre too, which comes out at −4.79 eV, so neither is given as a value.", "The highest energy at which K 3p holds most of the states is −11.65 eV, and the next band begins 3.10 eV above that."]}, "run_times": {"this_property": ["Our DFT code, r²SCAN+rVV10 single point with density of states (12 atoms, 60 k-points, 630-point k-mesh for the density of states): 88 s on 16 vCPUs (Intel Xeon)."]}}